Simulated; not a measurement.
{"formula": "Tl2FeSnF6", "space_group": "Pmmn", "property": "Mössbauer parameters", "of": {"nucleus": "119Sn"}, "method": {"name": "r²SCAN", "program": "dft", "known_error": "In our tests its isomer shifts missed 27 measured ones by 0.12 mm/s on average, and its splittings were typically a quarter off, and too large for tin(II)."}, "notes": ["The parameters are for atoms at rest. Velocities are for the γ ray of 23.87 keV. They are calculated without the U, on the structure and in the magnetic order that r²SCAN+U gave. The splitting has the sign of eQVzz, for the excited level's tabulated quadrupole moment Q of −132 mb (Stone, IAEA, INDC(NDS)-0833, 2021).", "The hyperfine field rests on the calculated magnetic order, leaves out its orbital and dipolar parts, and isn't given as a value. At Sb in Pd₂MnSb it was 15% too large (Phys. Rev. C 13, OSTI 7362589).", "The isomer shift is against CaSnO₃ or SnO₂, from the density at the nucleus by a straight line that is fitted to the measured shifts of 27 sites. How well it ranks similar crystals hasn't been tested.", "Spin–orbit coupling is left out, which can move the gradients at and beside Tl and Sn. In our tests it moved some heavy elements' by next to nothing, and Bi's in Bi₂Se₃ by over half.", "The gradients are those of the magnetic state, whose order, uneven filling of the orbitals or slight distortion can give a site a gradient or an asymmetry that the structure's symmetry forbids.", "The remaining notes are on the crystal's structure and ground state.", "In our tests on five chlorides and bromides, the gap in r²SCAN with a U was up to 1.5 eV too narrow. We have tested no fluoride, whose gap may be several eV too narrow.", "With spin–orbit coupling a gap in r²SCAN+U is usually too narrow, so it needn't be nearer the real one than the gap without.", "r²SCAN+U can choose the wrong magnetic order, or give one to a crystal that really has none."], "caution": "The crystal's structure or ground state is in some doubt; see the notes after the results.", "values": {"sites": {"Sn": {"isomer_shift_mm_per_s": 3.37, "quadrupole_splitting_mm_per_s": 1.53, "Vzz_1e21_V_per_m2": -18.2, "asymmetry": 0.29, "Vzz_axis": "along c", "contact_hyperfine_field_T": null}}}, "structure": {"origin_choice": 2, "cell": {"a": 6.039, "b": 8.486, "c": 7.052}, "sites": [["Tl", "4e", 0.25, 0.5231, 0.2639], ["Fe", "2a", 0.25, 0.25, 0.8148], ["Sn", "2b", 0.25, 0.75, 0.7689], ["F", "4e", 0.25, 0.0032, 0.8535], ["F", "4f", -0.008, 0.25, 0.0185], ["F", "4f", 0.0075, 0.25, 0.6206]], "relaxed_in": "r²SCAN+U (U = 2.5 eV on Fe)", "starting_structure": "a calculated one from the Alexandria database"}, "ground_state": {"method": "r²SCAN+U", "program": "dft", "energy_above_hull_meV_per_atom": 62, "magnetic_order": "antiferromagnetic"}, "notes_on_the_results": {"notes": ["At Sn the calculation gives a contact hyperfine field of size 6.3 T.", "By Löwdin's projections, Sn's valence shell holds 1.66 s and 1.16 p electrons, of which the p orbital along the axis of Vzz holds 0.51 electrons, and the two across it 0.33 each on average. These counts move charge from anions to cations, so they compare only between sites with like neighbours, and to about 0.03 electron. In our tests an imbalance of under 0.2 electron followed the gradient poorly. In a few test crystals an s electron was worth about +3.6 mm/s of shift, and a p electron −0.4.", "The remaining notes are on the crystal's structure and ground state.", "The crystal's relaxation moved far from the starting structure.", "The electrons with a U may settle in several states, and this is the lowest that a search found in this cell.", "The ground state's band edges weren't searched for again with spin–orbit coupling, so its gap with that may be too wide."]}, "run_times": {"this_property": ["r²SCAN single point, 3 runs (40 atoms, spin-polarised): from 65 s (12 k-points) to 1.9 min (54 k-points) on 16 vCPUs (Intel Xeon), summing to 4.8 min.", "r²SCAN single point with electric field gradients (40 atoms, 54 k-points, spin-polarised): 83 s on 16 vCPUs (Intel Xeon).", "Together these used 99 vCPU-minutes."]}}